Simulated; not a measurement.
{"formula": "FeTc3O12", "space_group": "R3c", "property": "relaxed structure and formation energy", "method": {"name": "r²SCAN", "program": "dft", "known_error": "On oxides and halides in our tests, it missed measured formation enthalpies by 0.07 eV per atom and volumes by 1% on average. Its competing phases and elements may have used any of our builds. Put on one zero, their energies agreed within 0.13 meV per atom in nine of ten, but about one magnetic run in fifty ended in another state."}, "notes": ["A learned potential took the relaxation's first steps, and DFT finished it. No distortion of lower symmetry was looked for, except any that an order of spins or orbitals brings, so the crystal may be unstable against one.", "The hull is built from a list of measured and predicted phases of these elements, in the same method. Most of those were relaxed by a learned potential and then loosely by DFT, which in a few left the potential's cell as it was.", "In our tests the cohesive energies of 22 transition metals missed by 0.4 eV per atom on average, and a compound carries its elements' errors in proportion.", "The density takes Tc's mass number as 98.", "A label such as O1 counts that element's sites, in the structure's order.", "Our list of phases has no other structure of this formula, so none was compared.", "Technetium has no stable isotope, so this crystal is radioactive.", "r²SCAN can choose the wrong magnetic order, or give one to a crystal that really has none."], "caution": "Some of these results are doubtful; see the notes after them.", "values": {"formation_energy_eV_per_atom": -1.466, "energy_above_hull_meV_per_atom": 0, "cohesive_energy_eV_per_atom": 5.06, "band_gap_eV": 2.21, "gap_is_direct": true, "least_direct_gap_eV": 2.21, "density_g_per_cm3": 3.13, "volume_Å3_per_atom": 17.97, "magnetic_order": "antiferromagnetic", "kind_of_order_is_decided_in_this_method": true, "net_moment_μB_per_formula_unit": 0.0, "dimensions_of_bonding": 3, "is_polar": true, "nearest_neighbours_Å": {"Tc–O": 1.67, "Fe–O": 1.97}, "neighbours": {"Fe": "6 O (3 at 1.97 and 3 at 1.99 Å) [FeO₆ octahedron]", "Tc": "4 O at 1.67 to 1.76 Å [TcO₄ tetrahedron]", "O1": "1 Tc at 1.76 Å and 1 Fe at 1.99 Å (Tc–O–Fe 144°)", "O2": "1 Tc at 1.68 Å", "O3": "1 Tc at 1.67 Å", "O4": "1 Tc at 1.75 Å and 1 Fe at 1.97 Å (Tc–O–Fe 152°)"}, "shortest_distances_of_other_pairs_Å": {"Fe–Tc": 3.56}, "lowest_mixture_of_other_formulas": [{"formula": "FeTc2O8", "space_group": "P-3m1", "share_of_atoms": 0.688, "formation_energy_eV_per_atom": -1.516, "structure_is_by_analogy": true}, {"formula": "Tc2O7", "space_group": "Pbca", "share_of_atoms": 0.281, "formation_energy_eV_per_atom": -1.381, "structure_is_from": "the Materials Project"}, {"formula": "O2", "space_group": "C2/m", "share_of_atoms": 0.031, "formation_energy_eV_per_atom": -0.028, "structure_is_from": "the Materials Project"}], "energy_above_that_mixture_meV_per_atom": -35}, "structure": {"cell": {"a": 8.497, "c": 27.601}, "sites": [["Fe", "6a", 0, 0, 0], ["Tc", "18b", 0.0097, 0.3043, 0.0904], ["O", "18b", 0.0754, 0.218, 0.0414], ["O", "18b", 0.1915, 0.3936, 0.2913], ["O", "18b", 0.1748, 0.4206, 0.4029], ["O", "18b", 0.1993, 0.4511, 0.1252]], "relaxed_in": "r²SCAN", "before_relaxation": {"source": "a calculated one from the Alexandria database", "space_group": "R3c", "cell": {"a": 8.721, "c": 27.671}, "sites": [["Fe", "6a", 0, 0, 0], ["Tc", "18b", 0.0041, 0.314, 0.0882], ["O", "18b", 0.0654, 0.2131, 0.0419], ["O", "18b", 0.1766, 0.3562, 0.2902], ["O", "18b", 0.181, 0.4118, 0.3961], ["O", "18b", 0.1904, 0.455, 0.1244]]}}, "notes_on_the_results": {"notes": ["Through its 6 O, Fe shares corners with 6 Tc. Through its 4 O, Tc shares corners with 2 Fe.", "The formation energy is relative to ferromagnetic bcc Fe, hcp Tc and O₂ molecules.", "The relaxed crystal is itself among the listed phases, one from Alexandria.", "The band gap is direct, at the zone-boundary point k = (0.5, 0, 0.5). The conduction bands are as low at a point near k = (0.28, 0.33, 0.11), to within 0.01 eV. Here k is in the reciprocal axes of the conventional cell.", "Without a U, the gap in r²SCAN of a compound with moments on an open d shell can be several times too narrow."]}, "run_times": {"relaxation_and_ground_state": ["The learned potential PET-OMat, first guess at the structure, which DFT may not use (32 atoms): 8 s on 4 vCPUs (AMD EPYC).", "r²SCAN single point, 3 runs (32 atoms, 25 k-points): from 22 s (light settings) to 55 s (spin-polarised) on 4 vCPUs (Intel Xeon), summing to 1.9 min.", "r²SCAN single point, 8 runs (spin-polarised): from 12 s (32 atoms, 25 k-points, light settings) to 69 s (64 atoms, 18 k-points, light settings) on 16 vCPUs, summing to 5.4 min.", "r²SCAN relaxation (32 atoms, 25 k-points, spin-polarised, 8 steps): 26 s on 16 vCPUs (AMD EPYC).", "r²SCAN single point with band energies, 2 runs (32 atoms, 108 k-points, spin-polarised): 98 s (bands at 34 k-points) and 2.1 min (bands at 40 k-points) on 16 vCPUs (Intel Xeon).", "Together these used 2.7 vCPU-hours."]}}